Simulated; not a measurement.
{"material": "monolayer GaSe on Tl(10-10)", "family": "contacts to monolayer semiconductors", "design": {"channel": "GaSe", "contact": "Tl", "face": "(10-10)"}, "system": "monolayer GaSe on Tl(10-10)", "channel": "GaSe", "contact": "Tl", "contact_structure": "hcp", "contact_face": "(10-10)", "method": "One unstrained sheet on a slab of the contact, relaxed in r²SCAN+rVV10 by our DFT code, with 0.1 eV of Gaussian smearing, from a structure that the learned potential PET-MAD had chosen and relaxed. The free sheet's HSE06 band edges, with spin–orbit shifts from r²SCAN in VASP, are placed by the electrostatic potential at the sheet's innermost atoms. The values are the cells' weighted mean.", "check_against_measurements": {"summary": "Against published spectra of 18 monolayers on clean conductors (such as those of Bruix et al.), hole barriers were 0.20 eV off (root mean square, and 0.64 at worst), and the change from one channel to another 0.13 eV off, while three monolayer transistors' electron barriers (Xing et al. and Liu et al.) were 0.16 to 0.63 eV under the calculated ones. The change from one contact to another is much less sure: in those spectra it was 0.23 eV off, no better than predicting no change (0.20), and in devices, mostly of thicker flakes that were calculated as one sheet, it was 0.34 eV off against 0.42, a gain that rests on one laboratory's series, with only 5 of 14 large calculated changes measured at half their size or more. One more measured contact gave no result, as its relaxation didn't settle. A later comparison, with one spectrum each of MoSSe, WSSe, PtTe₂, phosphorene, arsenene and PbI₂ (such as that of Sakano et al.), was worse: their hole barriers were 0.38 eV off (0.73 for phosphorene), and a change of channel 0.41 eV, against 0.73 for predicting none. Beyond those, only the dichalcogenides of Mo and W, PtSe₂, InSe and GaSe were compared. The other properties, the metallic compounds and most of the other contacts weren't.", "properties": {"electron barrier": {"bar": "missed, with an error of 0.23 eV in a change of contact in spectra, against 0.20 for predicting no change, though it met the bar in devices and, over all the spectra, for a change of channel", "least_change_taken_as_resolved": "0.45 eV"}, "hole barrier": {"bar": "missed, with an error of 0.23 eV in a change of contact in spectra, against 0.20 for predicting no change, though it met the bar in devices and, over all the spectra, for a change of channel", "least_change_taken_as_resolved": "0.45 eV"}}, "failed": {"a barrier's change between two contacts, against spectra": "an error in a change of 0.23 eV, against a bar of 0.40 and 0.20 for predicting no change, though it beat that against devices"}}, "limits": "This is an ideal, clean and static contact to an undoped sheet, unlike a metal that is evaporated straight onto one. The free sheet's edges are moved rigidly, which leaves out the contact's screening of the gap and the mixing of their states. Barriers read from transistors can be far lower. Only pure Fe, Co and Ni have spin, and no charge density wave is looked for, though a contact's free top layer can relax into one. The sheet can shift one thin slab's work function by up to about 0.3 eV.", "definitions": "The electron barrier is the sheet's conduction edge less the Fermi level, and the hole barrier the Fermi level less its valence edge. The spacing is between the two facing planes of atoms. The work of separation parts the two without letting either relax.", "free_sheet": {"structure": "GaSe type", "lattice_A": [3.75, 3.75], "ionisation_energy_eV": 6.312, "electron_affinity_eV": 3.324}, "values": {"electron_barrier_eV": 0.519, "hole_barrier_eV": 2.469, "work_function_of_slab_underside_eV": 3.667, "vacuum_level_change_on_adding_sheet_eV": 0.193, "rigid_work_of_separation_J_per_m2": 0.32, "spacing_between_outer_planes_A": 3.114}, "cells": [{"contact_thickness": "6 planes", "contact_strains": [0.0204, -0.0027], "area_A2": 194.88, "weight": 0.5, "values": {"electron_barrier_eV": 0.541, "hole_barrier_eV": 2.447, "work_function_of_slab_underside_eV": 3.701, "vacuum_level_change_on_adding_sheet_eV": 0.177, "rigid_work_of_separation_J_per_m2": 0.324, "spacing_between_outer_planes_A": 3.12}, "largest_force_eV_per_A": 0.025, "structure_from_learned_potential": {"cell_A": [[-0.0, 6.496, 0.0], [-30.002, 0.0, 0.0], [0.0, 0.0, 28.256]], "symbols": ["Ga", "Ga", "Se", "Se", "Ga", "Ga", "Se", "Se", "Ga", "Ga", "Se", "Se", "Ga", "Ga", "Se", "Se", "Ga", "Ga", "Se", "Se", "Ga", "Ga", "Se", "Se", "Ga", "Ga", "Se", "Se", "Ga", "Ga", "Se", "Se", "Ga", "Ga", "Se", "Se", "Ga", "Ga", "Se", "Se", "Ga", "Ga", "Se", "Se", "Ga", "Ga", "Se", "Se", "Ga", "Ga", "Se", "Se", "Ga", "Ga", "Se", "Se", "Ga", "Ga", "Se", "Se", "Ga", "Ga", "Se", "Se", "Tl", "Tl", "Tl", "Tl", "Tl", "Tl", "Tl", "Tl", "Tl", "Tl", "Tl", "Tl", "Tl", "Tl", "Tl", "Tl", "Tl", "Tl", "Tl", "Tl", "Tl", "Tl", "Tl", "Tl", "Tl", "Tl", "Tl", "Tl", "Tl", "Tl", "Tl", "Tl", "Tl", "Tl", "Tl", "Tl", "Tl", "Tl", "Tl", "Tl", "Tl", "Tl", "Tl", "Tl", "Tl", "Tl", "Tl", "Tl", "Tl", "Tl", "Tl", "Tl", "Tl", "Tl", "Tl", "Tl", "Tl", "Tl", "Tl", "Tl"], "positions_A": [[-26.35, 5.282, 20.089], [-26.365, 5.275, 17.64], [-26.346, 7.45, 21.249], [-26.346, 7.441, 16.458], [-28.22, 8.539, 20.084], [-28.213, 8.547, 17.635], [-28.224, 10.7, 21.256], [-28.217, 10.697, 16.423], [-22.592, 5.279, 20.067], [-22.59, 5.281, 17.618], [-22.588, 7.44, 21.242], [-22.609, 7.436, 16.41], [-24.467, 8.522, 20.081], [-24.465, 8.513, 17.634], [-24.465, 10.693, 21.238], [-24.482, 10.688, 16.469], [-18.844, 5.266, 20.047], [-18.85, 5.255, 17.598], [-18.838, 7.437, 21.204], [-18.858, 7.432, 16.435], [-20.726, 8.519, 20.057], [-20.743, 8.513, 17.606], [-20.714, 10.685, 21.222], [-20.732, 10.677, 16.418], [-15.099, 5.275, 20.03], [-15.106, 5.275, 17.581], [-15.091, 7.439, 21.199], [-15.094, 7.437, 16.388], [-16.966, 8.522, 20.034], [-16.962, 8.524, 17.585], [-16.964, 10.685, 21.207], [-16.977, 10.686, 16.39], [-11.342, 5.283, 20.03], [-11.333, 5.286, 17.581], [-11.344, 7.446, 21.199], [-11.338, 7.446, 16.382], [-13.219, 8.52, 20.028], [-13.218, 8.513, 17.578], [-13.218, 10.69, 21.187], [-13.218, 10.69, 16.411], [-7.595, 5.284, 20.037], [-7.592, 5.281, 17.587], [-7.6, 7.452, 21.202], [-7.577, 7.456, 16.418], [-9.473, 8.532, 20.031], [-9.471, 8.534, 17.581], [-9.471, 10.696, 21.2], [-9.46, 10.697, 16.391], [-3.846, 5.292, 20.063], [-3.838, 5.299, 17.614], [-3.849, 7.455, 21.232], [-3.831, 7.456, 16.414], [-5.717, 8.536, 20.055], [-5.701, 8.541, 17.607], [-5.725, 10.703, 21.218], [-5.702, 10.705, 16.416], [-0.092, 5.287, 20.08], [-0.075, 5.286, 17.632], [-0.097, 7.455, 21.241], [-0.086, 7.459, 16.46], [-1.971, 8.538, 20.073], [-1.976, 8.535, 17.624], [-1.974, 10.704, 21.236], [-1.954, 10.704, 16.45], [-3.002, 4.5, 13.204], [0.053, -0.082, 13.206], [-5.973, 2.537, 13.235], [-11.971, 5.157, 13.234], [-9.007, 0.588, 13.234], [-14.99, 3.189, 13.269], [-20.976, 5.835, 13.26], [-17.955, 1.244, 13.198], [-23.937, 3.814, 13.187], [-26.981, 1.957, 13.23], [-30.004, 3.176, 12.895], [-26.948, 5.183, 12.87], [-2.961, 1.24, 12.907], [-8.974, 3.826, 12.895], [-6.005, 5.797, 12.874], [-11.995, 1.921, 12.855], [-17.988, 4.504, 12.884], [-14.963, 6.429, 12.873], [-20.946, 2.571, 12.849], [-23.997, 0.577, 12.919], [-1.5, 5.521, 10.273], [-28.502, 0.974, 10.273], [-4.5, 3.573, 10.273], [-10.501, 6.171, 10.273], [-7.5, 1.624, 10.273], [-13.501, 4.222, 10.273], [-19.501, 0.325, 10.273], [-16.501, 2.274, 10.273], [-22.501, 4.872, 10.273], [-25.502, 2.923, 10.273], [-28.502, 4.222, 9.963], [-25.502, 6.171, 9.963], [-1.5, 2.274, 9.963], [-7.5, 4.872, 9.963], [-4.5, 0.325, 9.963], [-10.501, 2.923, 9.963], [-16.501, 5.521, 9.963], [-13.501, 0.974, 9.963], [-19.501, 3.573, 9.963], [-22.501, 1.624, 9.963], [-30.002, 0.0, 7.388], [-27.002, 1.949, 7.388], [-3.0, 4.547, 7.388], [-9.001, 0.65, 7.388], [-6.0, 2.598, 7.388], [-12.001, 5.196, 7.388], [-18.001, 1.299, 7.388], [-15.001, 3.248, 7.388], [-21.001, 5.846, 7.388], [-24.002, 3.897, 7.388], [-27.002, 5.196, 7.0], [-24.002, 0.65, 7.0], [-30.002, 3.248, 7.0], [-6.0, 5.846, 7.0], [-3.0, 1.299, 7.0], [-9.001, 3.897, 7.0], [-15.001, 6.496, 7.0], [-12.001, 1.949, 7.0], [-18.001, 4.547, 7.0], [-21.001, 2.598, 7.0]]}, "structure_after_dft": {"cell_A": [[-0.0, 6.496, 0.0], [-30.002, 0.0, 0.0], [0.0, 0.0, 28.256]], "symbols": ["Ga", "Ga", "Se", "Se", "Ga", "Ga", "Se", "Se", "Ga", "Ga", "Se", "Se", "Ga", "Ga", "Se", "Se", "Ga", "Ga", "Se", "Se", "Ga", "Ga", "Se", "Se", "Ga", "Ga", "Se", "Se", "Ga", "Ga", "Se", "Se", "Ga", "Ga", "Se", "Se", "Ga", "Ga", "Se", "Se", "Ga", "Ga", "Se", "Se", "Ga", "Ga", "Se", "Se", "Ga", "Ga", "Se", "Se", "Ga", "Ga", "Se", "Se", "Ga", "Ga", "Se", "Se", "Ga", "Ga", "Se", "Se", "Tl", "Tl", "Tl", "Tl", "Tl", "Tl", "Tl", "Tl", "Tl", "Tl", "Tl", "Tl", "Tl", "Tl", "Tl", "Tl", "Tl", "Tl", "Tl", "Tl", "Tl", "Tl", "Tl", "Tl", "Tl", "Tl", "Tl", "Tl", "Tl", "Tl", "Tl", "Tl", "Tl", "Tl", "Tl", "Tl", "Tl", "Tl", "Tl", "Tl", "Tl", "Tl", "Tl", "Tl", "Tl", "Tl", "Tl", "Tl", "Tl", "Tl", "Tl", "Tl", "Tl", "Tl", "Tl", "Tl", "Tl", "Tl", "Tl", "Tl"], "positions_A": [[-26.356, 5.279, 20.108], [-26.372, 5.272, 17.678], [-26.342, 7.449, 21.26], [-26.345, 7.437, 16.507], [-28.211, 8.546, 20.101], [-28.205, 8.553, 17.669], [-28.223, 10.699, 21.284], [-28.213, 10.695, 16.454], [-22.579, 5.287, 20.081], [-22.586, 5.288, 17.649], [-22.583, 7.441, 21.261], [-22.612, 7.436, 16.444], [-24.459, 8.518, 20.099], [-24.46, 8.504, 17.67], [-24.458, 10.696, 21.236], [-24.484, 10.686, 16.532], [-18.84, 5.264, 20.047], [-18.851, 5.247, 17.618], [-18.826, 7.44, 21.187], [-18.873, 7.429, 16.477], [-20.727, 8.521, 20.069], [-20.753, 8.516, 17.639], [-20.706, 10.686, 21.23], [-20.74, 10.675, 16.454], [-15.099, 5.277, 20.008], [-15.115, 5.278, 17.576], [-15.084, 7.438, 21.175], [-15.107, 7.438, 16.39], [-16.956, 8.528, 20.021], [-16.965, 8.526, 17.589], [-16.955, 10.686, 21.194], [-16.989, 10.684, 16.402], [-11.333, 5.286, 19.997], [-11.328, 5.287, 17.566], [-11.342, 7.447, 21.163], [-11.336, 7.45, 16.385], [-13.218, 8.519, 19.998], [-13.222, 8.509, 17.567], [-13.211, 10.691, 21.146], [-13.225, 10.691, 16.42], [-7.597, 5.284, 20.016], [-7.591, 5.281, 17.584], [-7.599, 7.454, 21.166], [-7.567, 7.462, 16.436], [-9.472, 8.538, 20.003], [-9.469, 8.545, 17.571], [-9.472, 10.697, 21.174], [-9.456, 10.703, 16.382], [-3.843, 5.302, 20.059], [-3.83, 5.311, 17.627], [-3.854, 7.456, 21.237], [-3.819, 7.459, 16.421], [-5.706, 8.54, 20.04], [-5.684, 8.543, 17.609], [-5.727, 10.706, 21.195], [-5.688, 10.711, 16.437], [-0.079, 5.285, 20.094], [-0.061, 5.28, 17.664], [-0.096, 7.458, 21.239], [-0.076, 7.456, 16.51], [-1.978, 8.534, 20.078], [-1.977, 8.529, 17.647], [-1.975, 10.706, 21.227], [-1.942, 10.704, 16.494], [-3.043, 4.574, 13.297], [0.025, -0.12, 13.3], [-5.995, 2.54, 13.354], [-11.977, 5.22, 13.33], [-9.034, 0.61, 13.332], [-15.005, 3.227, 13.39], [-20.999, 5.921, 13.384], [-17.952, 1.313, 13.277], [-23.953, 3.83, 13.271], [-27.022, 2.042, 13.326], [-30.055, 3.154, 12.754], [-26.945, 5.267, 12.73], [-2.979, 1.31, 12.728], [-8.989, 3.847, 12.715], [-6.045, 5.811, 12.706], [-12.015, 1.987, 12.703], [-18.003, 4.575, 12.723], [-14.972, 6.459, 12.707], [-20.94, 2.65, 12.72], [-24.022, 0.604, 12.731], [-1.5, 5.521, 10.44], [-28.502, 0.974, 10.44], [-4.5, 3.573, 10.44], [-10.501, 6.171, 10.44], [-7.5, 1.624, 10.44], [-13.501, 4.222, 10.44], [-19.501, 0.325, 10.44], [-16.501, 2.274, 10.44], [-22.501, 4.872, 10.44], [-25.502, 2.923, 10.44], [-28.502, 4.222, 9.778], [-25.502, 6.171, 9.778], [-1.5, 2.274, 9.778], [-7.5, 4.872, 9.778], [-4.5, 0.325, 9.778], [-10.501, 2.923, 9.778], [-16.501, 5.521, 9.778], [-13.501, 0.974, 9.778], [-19.501, 3.573, 9.778], [-22.501, 1.624, 9.778], [-30.002, 0.0, 7.536], [-27.002, 1.949, 7.536], [-3.0, 4.547, 7.536], [-9.001, 0.65, 7.536], [-6.0, 2.598, 7.536], [-12.001, 5.196, 7.536], [-18.001, 1.299, 7.536], [-15.001, 3.248, 7.536], [-21.001, 5.846, 7.536], [-24.002, 3.897, 7.536], [-27.002, 5.196, 6.884], [-24.002, 0.65, 6.884], [-30.002, 3.248, 6.884], [-6.0, 5.846, 6.884], [-3.0, 1.299, 6.884], [-9.001, 3.897, 6.884], [-15.001, 6.496, 6.884], [-12.001, 1.949, 6.884], [-18.001, 4.547, 6.884], [-21.001, 2.598, 6.884]]}}, {"contact_thickness": "8 planes", "contact_strains": [0.0204, -0.0027], "area_A2": 194.88, "weight": 0.5, "values": {"electron_barrier_eV": 0.497, "hole_barrier_eV": 2.491, "work_function_of_slab_underside_eV": 3.634, "vacuum_level_change_on_adding_sheet_eV": 0.21, "rigid_work_of_separation_J_per_m2": 0.316, "spacing_between_outer_planes_A": 3.108}, "largest_force_eV_per_A": 0.018, "structure_from_learned_potential": {"cell_A": [[-0.0, 6.496, 0.0], [-30.002, 0.0, 0.0], [0.0, 0.0, 31.365]], "symbols": ["Ga", "Ga", "Se", "Se", "Ga", "Ga", "Se", "Se", "Ga", "Ga", "Se", "Se", "Ga", "Ga", "Se", "Se", "Ga", "Ga", "Se", "Se", "Ga", "Ga", "Se", "Se", "Ga", "Ga", "Se", "Se", "Ga", "Ga", "Se", "Se", "Ga", "Ga", "Se", "Se", "Ga", "Ga", "Se", "Se", "Ga", "Ga", "Se", "Se", "Ga", "Ga", "Se", "Se", "Ga", "Ga", "Se", "Se", "Ga", "Ga", "Se", "Se", "Ga", "Ga", "Se", "Se", "Ga", "Ga", "Se", "Se", "Tl", "Tl", "Tl", "Tl", "Tl", "Tl", "Tl", "Tl", "Tl", "Tl", "Tl", "Tl", "Tl", "Tl", "Tl", "Tl", "Tl", "Tl", "Tl", "Tl", "Tl", "Tl", "Tl", "Tl", "Tl", "Tl", "Tl", "Tl", "Tl", "Tl", "Tl", "Tl", "Tl", "Tl", "Tl", "Tl", "Tl", "Tl", "Tl", "Tl", "Tl", "Tl", "Tl", "Tl", "Tl", "Tl", "Tl", "Tl", "Tl", "Tl", "Tl", "Tl", "Tl", "Tl", "Tl", "Tl", "Tl", "Tl", "Tl", "Tl", "Tl", "Tl", "Tl", "Tl", "Tl", "Tl", "Tl", "Tl", "Tl", "Tl", "Tl", "Tl", "Tl", "Tl", "Tl", "Tl", "Tl", "Tl", "Tl", "Tl"], "positions_A": [[-45.779, 4.447, 23.146], [-45.772, 4.448, 20.696], [-45.781, 6.608, 24.319], [-45.756, 6.604, 19.493], [-47.644, 7.688, 23.136], [-47.628, 7.691, 20.687], [-47.655, 9.853, 24.301], [-47.634, 9.854, 19.492], [-42.02, 4.446, 23.176], [-41.999, 4.448, 20.728], [-42.031, 6.614, 24.336], [-42.008, 6.616, 19.542], [-43.904, 7.69, 23.157], [-43.901, 7.684, 20.707], [-43.908, 9.859, 24.318], [-43.877, 9.859, 19.542], [-38.28, 4.443, 23.199], [-38.292, 4.434, 20.75], [-38.278, 6.613, 24.354], [-38.265, 6.603, 19.571], [-40.15, 7.699, 23.182], [-40.141, 7.708, 20.732], [-40.157, 9.858, 24.36], [-40.137, 9.86, 19.52], [-34.522, 4.443, 23.184], [-34.52, 4.45, 20.736], [-34.524, 6.601, 24.365], [-34.531, 6.598, 19.517], [-36.394, 7.685, 23.192], [-36.381, 7.678, 20.744], [-36.397, 9.855, 24.351], [-36.404, 9.854, 19.58], [-30.771, 4.422, 23.171], [-30.776, 4.409, 20.725], [-30.765, 6.596, 24.324], [-30.794, 6.588, 19.566], [-32.658, 7.679, 23.188], [-32.679, 7.669, 20.738], [-32.647, 9.847, 24.346], [-32.662, 9.833, 19.552], [-27.032, 4.426, 23.139], [-27.048, 4.419, 20.688], [-27.018, 6.589, 24.311], [-27.034, 6.579, 19.491], [-28.892, 7.678, 23.15], [-28.891, 7.678, 20.701], [-28.889, 9.838, 24.328], [-28.919, 9.834, 19.495], [-23.266, 4.432, 23.118], [-23.258, 4.431, 20.668], [-23.269, 6.593, 24.292], [-23.278, 6.596, 19.475], [-25.151, 7.666, 23.133], [-25.157, 7.651, 20.685], [-25.142, 9.841, 24.282], [-25.159, 9.831, 19.523], [-19.527, 4.43, 23.124], [-19.523, 4.422, 20.674], [-19.526, 6.601, 24.282], [-19.511, 6.602, 19.512], [-21.404, 7.684, 23.12], [-21.408, 7.684, 20.67], [-21.399, 9.845, 24.293], [-21.391, 9.84, 19.465], [-3.016, 4.622, 16.382], [0.029, -0.011, 16.342], [-5.975, 2.538, 16.354], [-12.009, 5.184, 16.385], [-9.037, 0.697, 16.351], [-15.053, 3.291, 16.368], [-21.04, 5.852, 16.419], [-18.022, 1.316, 16.388], [-24.003, 3.925, 16.369], [-27.005, 1.999, 16.425], [-30.014, 3.249, 15.987], [-26.982, 5.236, 15.91], [-2.96, 1.356, 15.931], [-8.997, 3.923, 15.974], [-6.046, 5.799, 15.971], [-12.058, 1.946, 15.929], [-18.044, 4.574, 15.927], [-15.009, 6.528, 15.994], [-21.01, 2.598, 15.948], [-24.018, 0.686, 15.957], [-1.5, 5.521, 13.424], [-28.502, 0.974, 13.424], [-4.5, 3.573, 13.424], [-10.501, 6.171, 13.424], [-7.5, 1.624, 13.424], [-13.501, 4.222, 13.424], [-19.501, 0.325, 13.424], [-16.501, 2.274, 13.424], [-22.501, 4.872, 13.424], [-25.502, 2.923, 13.424], [-28.502, 4.222, 12.954], [-25.502, 6.171, 12.954], [-1.5, 2.274, 12.954], [-7.5, 4.872, 12.954], [-4.5, 0.325, 12.954], [-10.501, 2.923, 12.954], [-16.501, 5.521, 12.954], [-13.501, 0.974, 12.954], [-19.501, 3.573, 12.954], [-22.501, 1.624, 12.954], [-30.002, 0.0, 10.535], [-27.002, 1.949, 10.535], [-3.0, 4.547, 10.535], [-9.001, 0.65, 10.535], [-6.0, 2.598, 10.535], [-12.001, 5.196, 10.535], [-18.001, 1.299, 10.535], [-15.001, 3.248, 10.535], [-21.001, 5.846, 10.535], [-24.002, 3.897, 10.535], [-27.002, 5.196, 10.01], [-24.002, 0.65, 10.01], [-30.002, 3.248, 10.01], [-6.0, 5.846, 10.01], [-3.0, 1.299, 10.01], [-9.001, 3.897, 10.01], [-15.001, 6.496, 10.01], [-12.001, 1.949, 10.01], [-18.001, 4.547, 10.01], [-21.001, 2.598, 10.01], [-28.502, 0.974, 7.598], [-25.502, 2.923, 7.598], [-1.5, 5.521, 7.598], [-7.5, 1.624, 7.598], [-4.5, 3.573, 7.598], [-10.501, 6.171, 7.598], [-16.501, 2.274, 7.598], [-13.501, 4.222, 7.598], [-19.501, 0.325, 7.598], [-22.501, 4.872, 7.598], [-25.502, 6.171, 7.0], [-22.501, 1.624, 7.0], [-28.502, 4.222, 7.0], [-4.5, 0.325, 7.0], [-1.5, 2.274, 7.0], [-7.5, 4.872, 7.0], [-13.501, 0.974, 7.0], [-10.501, 2.923, 7.0], [-16.501, 5.521, 7.0], [-19.501, 3.573, 7.0]]}, "structure_after_dft": {"cell_A": [[-0.0, 6.496, 0.0], [-30.002, 0.0, 0.0], [0.0, 0.0, 31.365]], "symbols": ["Ga", "Ga", "Se", "Se", "Ga", "Ga", "Se", "Se", "Ga", "Ga", "Se", "Se", "Ga", "Ga", "Se", "Se", "Ga", "Ga", "Se", "Se", "Ga", "Ga", "Se", "Se", "Ga", "Ga", "Se", "Se", "Ga", "Ga", "Se", "Se", "Ga", "Ga", "Se", "Se", "Ga", "Ga", "Se", "Se", "Ga", "Ga", "Se", "Se", "Ga", "Ga", "Se", "Se", "Ga", "Ga", "Se", "Se", "Ga", "Ga", "Se", "Se", "Ga", "Ga", "Se", "Se", "Ga", "Ga", "Se", "Se", "Tl", "Tl", "Tl", "Tl", "Tl", "Tl", "Tl", "Tl", "Tl", "Tl", "Tl", "Tl", "Tl", "Tl", "Tl", "Tl", "Tl", "Tl", "Tl", "Tl", "Tl", "Tl", "Tl", "Tl", "Tl", "Tl", "Tl", "Tl", "Tl", "Tl", "Tl", "Tl", "Tl", "Tl", "Tl", "Tl", "Tl", "Tl", "Tl", "Tl", "Tl", "Tl", "Tl", "Tl", "Tl", "Tl", "Tl", "Tl", "Tl", "Tl", "Tl", "Tl", "Tl", "Tl", "Tl", "Tl", "Tl", "Tl", "Tl", "Tl", "Tl", "Tl", "Tl", "Tl", "Tl", "Tl", "Tl", "Tl", "Tl", "Tl", "Tl", "Tl", "Tl", "Tl", "Tl", "Tl", "Tl", "Tl", "Tl", "Tl"], "positions_A": [[-45.788, 4.453, 23.157], [-45.772, 4.465, 20.721], [-45.798, 6.604, 24.341], [-45.743, 6.616, 19.518], [-47.637, 7.693, 23.134], [-47.618, 7.7, 20.699], [-47.664, 9.853, 24.3], [-47.626, 9.864, 19.517], [-42.01, 4.446, 23.223], [-41.98, 4.45, 20.789], [-42.044, 6.614, 24.374], [-41.993, 6.62, 19.623], [-43.917, 7.682, 23.193], [-43.9, 7.682, 20.761], [-43.92, 9.861, 24.327], [-43.859, 9.865, 19.62], [-38.297, 4.43, 23.276], [-38.296, 4.426, 20.846], [-38.286, 6.609, 24.41], [-38.257, 6.598, 19.691], [-40.155, 7.707, 23.247], [-40.139, 7.719, 20.811], [-40.172, 9.854, 24.439], [-40.124, 9.858, 19.59], [-34.517, 4.447, 23.267], [-34.519, 4.454, 20.831], [-34.524, 6.593, 24.46], [-34.537, 6.591, 19.608], [-36.384, 7.676, 23.277], [-36.371, 7.668, 20.845], [-36.399, 9.853, 24.414], [-36.403, 9.848, 19.701], [-30.765, 4.41, 23.23], [-30.774, 4.396, 20.799], [-30.754, 6.591, 24.361], [-30.815, 6.581, 19.666], [-32.67, 7.668, 23.263], [-32.693, 7.662, 20.832], [-32.64, 9.841, 24.408], [-32.673, 9.823, 19.656], [-27.041, 4.419, 23.171], [-27.067, 4.419, 20.738], [-27.01, 6.583, 24.332], [-27.057, 6.576, 19.549], [-28.885, 7.681, 23.191], [-28.901, 7.682, 20.754], [-28.883, 9.829, 24.379], [-28.936, 9.831, 19.55], [-23.261, 4.434, 23.116], [-23.267, 4.435, 20.68], [-23.266, 6.587, 24.295], [-23.29, 6.596, 19.492], [-25.149, 7.656, 23.142], [-25.16, 7.644, 20.71], [-25.133, 9.836, 24.274], [-25.182, 9.832, 19.576], [-19.532, 4.422, 23.118], [-19.524, 4.419, 20.685], [-19.529, 6.6, 24.254], [-19.51, 6.607, 19.549], [-21.414, 7.682, 23.112], [-21.419, 7.689, 20.677], [-21.402, 9.838, 24.286], [-21.4, 9.845, 19.485], [-3.011, 4.619, 16.497], [0.04, -0.014, 16.447], [-5.973, 2.552, 16.469], [-11.994, 5.13, 16.492], [-9.029, 0.678, 16.464], [-15.039, 3.234, 16.461], [-21.023, 5.837, 16.494], [-17.993, 1.274, 16.493], [-23.97, 3.898, 16.456], [-27.004, 1.995, 16.519], [-30.008, 3.248, 15.77], [-26.965, 5.226, 15.754], [-2.962, 1.348, 15.76], [-8.984, 3.908, 15.77], [-6.024, 5.818, 15.761], [-12.037, 1.902, 15.771], [-18.027, 4.534, 15.747], [-14.996, 6.473, 15.767], [-20.984, 2.583, 15.757], [-24.011, 0.66, 15.756], [-1.5, 5.521, 13.57], [-28.502, 0.974, 13.57], [-4.5, 3.573, 13.57], [-10.501, 6.171, 13.57], [-7.5, 1.624, 13.57], [-13.501, 4.222, 13.57], [-19.501, 0.325, 13.57], [-16.501, 2.274, 13.57], [-22.501, 4.872, 13.57], [-25.502, 2.923, 13.57], [-28.502, 4.222, 12.753], [-25.502, 6.171, 12.753], [-1.5, 2.274, 12.753], [-7.5, 4.872, 12.753], [-4.5, 0.325, 12.753], [-10.501, 2.923, 12.753], [-16.501, 5.521, 12.753], [-13.501, 0.974, 12.753], [-19.501, 3.573, 12.753], [-22.501, 1.624, 12.753], [-30.002, 0.0, 10.64], [-27.002, 1.949, 10.64], [-3.0, 4.547, 10.64], [-9.001, 0.65, 10.64], [-6.0, 2.598, 10.64], [-12.001, 5.196, 10.64], [-18.001, 1.299, 10.64], [-15.001, 3.248, 10.64], [-21.001, 5.846, 10.64], [-24.002, 3.897, 10.64], [-27.002, 5.196, 9.793], [-24.002, 0.65, 9.793], [-30.002, 3.248, 9.793], [-6.0, 5.846, 9.793], [-3.0, 1.299, 9.793], [-9.001, 3.897, 9.793], [-15.001, 6.496, 9.793], [-12.001, 1.949, 9.793], [-18.001, 4.547, 9.793], [-21.001, 2.598, 9.793], [-28.502, 0.974, 7.685], [-25.502, 2.923, 7.685], [-1.5, 5.521, 7.685], [-7.5, 1.624, 7.685], [-4.5, 3.573, 7.685], [-10.501, 6.171, 7.685], [-16.501, 2.274, 7.685], [-13.501, 4.222, 7.685], [-19.501, 0.325, 7.685], [-22.501, 4.872, 7.685], [-25.502, 6.171, 6.854], [-22.501, 1.624, 6.854], [-28.502, 4.222, 6.854], [-4.5, 0.325, 6.854], [-1.5, 2.274, 6.854], [-7.5, 4.872, 6.854], [-13.501, 0.974, 6.854], [-10.501, 2.923, 6.854], [-16.501, 5.521, 6.854], [-19.501, 3.573, 6.854]]}}], "run_times": ["starting structure from the learned potential PET-MAD, 2 runs (124 to 144 atoms): 34 s each on 16 vCPUs (Intel Xeon).", "r²SCAN+rVV10 relaxation in our DFT code, 2 runs (124 to 144 atoms): 1,455 to 1,881 s each on 60 vCPUs (AMD EPYC).", "r²SCAN+rVV10 single point in our DFT code, 2 runs (124 to 144 atoms): 202 to 481 s each on 60 vCPUs (AMD EPYC).", "r²SCAN+rVV10 single points on the whole and its two parts in our DFT code, 2 runs (124 to 144 atoms): 381 to 411 s each on 60 vCPUs (AMD EPYC)."]}